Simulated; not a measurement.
{"formula": "Ca2AuP", "space_group": "P2_1/m", "property": "band gap", "method": {"name": "HSE06, without phonons or spin–orbit coupling, but for the values that name the coupling", "program": "dft", "known_error": "In our tests on 27 semiconductors to which it gave under 1 eV, HSE06 missed the measured gap by 0.2 eV on average."}, "notes": ["HSE06's band edges were sought on its k-mesh, at points where the ground state's bands lie at or near their edges, and where its own levels pointed to a narrower gap. So a place that symmetry doesn't fix is usually taken from those bands, and is only rough.", "The change that spin–orbit coupling makes to the gap is from HSE06 made self-consistent with it.", "Coordinates of k are in the reciprocal axes of the conventional cell."], "structure": {"cell": {"a": 5.859, "b": 4.402, "c": 7.793, "beta": 109.87}, "sites": [["Ca", "2e", 0.2194, 0.25, 0.4315], ["Ca", "2e", 0.2323, 0.25, 0.9322], ["Au", "2e", 0.6787, 0.25, 0.7912], ["P", "2e", 0.6748, 0.25, 0.2944]], "relaxed_in": "r²SCAN", "starting_structure": "a calculated one from the Alexandria database"}, "values": {"band_gap_eV": 0.88, "gap_type": "indirect", "valence_top_at": "near k = (0.43, 0.01, 0.26)", "conduction_bottom_at": "near k = (0.13, 0, 0.43)", "least_direct_gap_eV": 1.38, "least_direct_gap_at": "near k = (0.13, 0, 0.43)", "band_gap_with_spin_orbit_eV": 0.86, "least_direct_gap_with_spin_orbit_eV": 1.35}, "ground_state": {"method": "r²SCAN", "program": "dft", "energy_above_hull_meV_per_atom": 21, "band_gap_eV": 0.79, "band_gap_with_spin_orbit_eV": 0.76, "magnetic_order": "none"}, "run_times": {"this_property": ["HSE06 single point with band energies, 2 runs (8 atoms): 11 s (24 k-points, bands at 2 k-points) and 22 s (90 k-points, bands at 7 k-points) on 16 vCPUs (AMD EPYC).", "HSE06+SOC single point with band energies (8 atoms, 24 k-points, bands at 2 k-points): 57 s on 16 vCPUs (AMD EPYC).", "Together these used 24 vCPU-minutes."]}}